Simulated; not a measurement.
{"formula": "Mg2MnO4", "space_group": "Cmmm", "property": "relaxed structure and formation energy", "method": {"name": "r²SCAN+U (U = 1.7 eV on Mn)", "program": "dft", "known_error": "On oxides and halides with a U in our tests, it missed measured formation enthalpies by 0.03 eV per atom and volumes by 1% on average. Its competing phases and elements may have used any of our builds. Put on one zero, their energies agreed within 0.13 meV per atom in nine of ten, but about one magnetic run in fifty ended in another state."}, "notes": ["A learned potential took the relaxation's first steps, and DFT finished it. No distortion of lower symmetry was looked for, except any that an order of spins or orbitals brings, so the crystal may be unstable against one.", "The hull is built from a list of measured and predicted phases of these elements, in the same method. Most of those were relaxed by a learned potential and then loosely by DFT, which in a few left the potential's cell as it was.", "The energies of the metals with a U, and of O₂, F₂ and Cl₂, each have a shift that is fitted to measured formation enthalpies.", "A label such as O1 counts that element's sites, in the structure's order.", "The formation energy is relative to hcp Mg, Mn's fitted energy and O₂'s fitted energy.", "Its gap is called direct or indirect in the zone of the magnetic cell, which is twice as large as the crystal's primitive cell and folds its bands.", "In our tests on oxides, the gap in r²SCAN with a U missed measured ones by 0.5 eV on average, and was about as often too wide as too narrow.", "r²SCAN+U can choose the wrong magnetic order, or give one to a crystal that really has none."], "structure": {"cell": {"a": 5.943, "b": 8.339, "c": 2.906}, "sites": [["Mg", "4e", 0.25, 0.25, 0], ["Mn", "2c", 0.5, 0, 0.5], ["O", "4g", 0.289, 0, 0], ["O", "4j", 0, 0.2723, 0.5]], "relaxed_in": "r²SCAN+U (U = 1.7 eV on Mn)", "before_relaxation": {"source": "a calculated one from the Alexandria database", "space_group": "Cmmm", "cell": {"a": 6.015, "b": 8.458, "c": 2.955}, "sites": [["Mg", "4e", 0.25, 0.25, 0], ["Mn", "2c", 0.5, 0, 0.5], ["O", "4g", 0.2881, 0, 0], ["O", "4j", 0, 0.2716, 0.5]]}}, "values": {"formation_energy_eV_per_atom": -2.589, "energy_above_hull_meV_per_atom": 9, "band_gap_eV": 2.99, "gap_is_direct": false, "least_direct_gap_eV": 3.26, "density_g_per_cm3": 3.86, "volume_Å3_per_atom": 10.29, "magnetic_order": "antiferromagnetic", "kind_of_order_is_decided_in_this_method": true, "net_moment_μB_per_formula_unit": 0.0, "dimensions_of_bonding": 3, "is_polar": false, "nearest_neighbours_Å": {"Mn–O": 1.9, "Mg–O": 2.09}, "neighbours": {"Mg": "6 O (4 at 2.09 and 2 at 2.10 Å) [MgO₆ octahedron, angles 80 to 100°]", "Mn": "6 O (2 at 1.90 and 4 at 1.92 Å) [MnO₆ octahedron, angles 82 to 98°]", "O1": "2 Mn at 1.92 Å and 2 Mg at 2.10 Å", "O2": "1 Mn at 1.90 Å and 4 Mg at 2.09 Å"}, "shortest_distances_of_other_pairs_Å": {"Mg–Mg": 2.91, "Mn–Mn": 2.91, "Mg–Mn": 2.94}, "lowest_mixture_of_other_formulas": [{"formula": "MgMnO3", "space_group": "R-3", "share_of_atoms": 0.571, "formation_energy_eV_per_atom": -2.39, "structure_is_from": "the Materials Project"}, {"formula": "Mg6MnO8", "space_group": "Fm-3m", "share_of_atoms": 0.429, "formation_energy_eV_per_atom": -2.85, "structure_is_from": "the Materials Project"}], "energy_above_that_mixture_meV_per_atom": -2}, "measured": ["Measured on Mg2MnO4 (Fd-3m): density 3630 kg/m³."], "notes_on_the_results": {"notes": ["Through its 6 O, Mg shares edges with 4 Mg and 4 Mn, and corners with 6 Mg (Mg–O–Mg 167 to 170°). Through its 6 O, Mn shares edges with 8 Mg and 2 Mn.", "The crystal lies 9 meV per atom above another structure of this formula, one built by analogy with a form of Mg₂TiO₄, in space group P4_122. That structure has a formation energy of −2.598 eV per atom and 10.2 Å³ per atom, and is listed with 28 atoms in its primitive cell. On its own mesh of k-points, that structure's gap is 2.8 eV in r²SCAN+U (a full calculation may find another magnetic order, and a gap that differs by about 1 eV).", "The relaxed crystal is itself among the listed phases, one from Alexandria.", "Occupations of the d shells' natural orbitals, out of 1 for each spin, with U = 1.7 eV on Mn: Mn, majority 1.00 × 2, 0.99, 0.51, 0.50 and minority 0.33 × 2, 0.13, 0.12, 0.11."]}, "run_times": {"relaxation_and_ground_state": ["The learned potential PET-OMat, first guess at the structure, which DFT may not use (7 atoms): 7 s on 4 vCPUs (Intel Xeon).", "r²SCAN+U single point, 13 runs (spin-polarised): from 5 s (7 atoms, 120 k-points) to 15 s (14 atoms, 270 k-points) on 4 vCPUs, summing to 1.9 min.", "r²SCAN+U relaxation (7 atoms, 120 k-points, spin-polarised, 6 steps): 9 s on 4 vCPUs (Intel Xeon 6975P-C).", "r²SCAN+U single point (7 atoms, 120 k-points, light settings): 14 s on 4 vCPUs (AMD EPYC).", "r²SCAN+U single point with band energies, 3 runs (14 atoms, 270 k-points, spin-polarised): from 12 s (bands at 30 k-points) to 33 s (bands at 102 k-points) on 4 vCPUs, summing to 58 s.", "Together these used 14 vCPU-minutes."]}}